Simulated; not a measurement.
{"formula": "AgAuF3", "space_group": "Pmmn", "property": "Mössbauer parameters", "of": {"nucleus": "197Au"}, "method": {"name": "r²SCAN", "program": "dft", "known_error": "Those of linear gold(I) were 11 to 38% too small, and those of square-planar gold(III) up to 1.9 mm/s off, most of all where the measured one is near zero. These runs use the DFT code's usual PAW data, as the ground state did."}, "notes": ["The hyperfine field rests on the calculated magnetic order, leaves out its orbital and dipolar parts, which can be as large, and isn't given as a value. It has hardly been tested at this nucleus, and may be several times off.", "Spin–orbit coupling is left out, which can move the gradients at and beside Au. In our tests it moved some heavy elements' by next to nothing, and Bi's in Bi₂Se₃ by over half.", "The gradients are those of the magnetic state, whose order, uneven filling of the orbitals or slight distortion can give a site a gradient or an asymmetry that the structure's symmetry forbids.", "The line was fitted to shifts from −1.47 to +2.45 mm/s, so one outside that range may be further off.", "The remaining notes are on the crystal's structure and ground state.", "r²SCAN can choose the wrong magnetic order, or give one to a crystal that really has none."], "caution": "The crystal's structure or ground state is in some doubt; see the notes after the results.", "structure": {"origin_choice": 2, "cell": {"a": 5.296, "b": 6.574, "c": 4.283}, "sites": [["Ag", "2a", 0.25, 0.25, 0.1024], ["Au", "2b", 0.25, 0.75, 0.6079], ["F", "2b", 0.25, 0.75, 0.1112], ["F", "4e", 0.25, 0.0541, 0.6162]], "relaxed_in": "r²SCAN", "starting_structure": "a calculated one from the Alexandria database"}, "values": {"sites": {"Au": {"isomer_shift_mm_per_s": null, "quadrupole_splitting_mm_per_s": -1.04, "Vzz_1e21_V_per_m2": -9.81, "asymmetry": 0.08, "Vzz_axis": "along b (towards a neighbouring F)", "contact_hyperfine_field_T": null}}}, "ground_state": {"method": "r²SCAN", "program": "dft", "energy_above_hull_meV_per_atom": 122, "magnetic_order": "antiferromagnetic"}, "notes_on_the_results": {"notes": ["The parameters are for atoms at rest. Velocities are for the γ ray of 77.3 keV. The splitting has the sign of eQVzz, for the ground level's tabulated quadrupole moment Q of +547 mb (Stone, IAEA, INDC(NDS)-0833, 2021).", "At Au the isomer shift comes out as −2.20 mm/s.", "At Au the calculation gives a contact hyperfine field of size 16.2 T.", "By Löwdin's projections in the DFT code, Au's d orbitals hold 9.18 electrons, and dxy + dx²−y² − (dxz + dyz)/2 − dz² is +0.37, with z along the axis of Vzz. These counts move charge from anions to cations, so they compare only between sites with like neighbours, and to about 0.03 electron. A positive imbalance makes Vzz more positive, but uneven p orbitals, which aren't counted, often outweigh it.", "The isomer shift is against a source in Pt, from the density at the nucleus by a straight line that is fitted to the measured shifts of 12 sites. It misses those by nearly a fifth of their range, so the shift isn't given as a value.", "The remaining notes are on the crystal's structure and ground state.", "The crystal's relaxation began in space group P2_1/m with 10 atoms in the primitive cell, and ended within 0.03 Å of the higher symmetry of space group Pmmn.", "In r²SCAN, a gap as narrow as this crystal's is often half the real one, or less."]}, "run_times": {"this_property": ["r²SCAN single point with electric field gradients (20 atoms, 288 k-points, spin-polarised): 69 s on 16 vCPUs (Intel Xeon).", "r²SCAN single point (20 atoms, 288 k-points, spin-polarised): 30 s on 16 vCPUs (AMD EPYC).", "Together these used 26 vCPU-minutes."]}}